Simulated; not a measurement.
{"formula": "AlPSe2S2", "space_group": "P222", "property": "band gap under pressure", "method": {"name": "r²SCAN+rVV10, from cells of slightly less and more volume with the shape and atoms relaxed, at 0 K", "program": "dft", "known_error": "In our tests of r²SCAN on nine mostly stiff crystals without moments, the gap's dE/d ln V was on average 1.0 eV from the measured one and its dE/dP 7 meV per GPa, though a soft crystal's error per GPa can be many times that."}, "notes": ["Its molecules, chains or layers are only weakly bound to one another, so the modulus, and any slope per GPa, is rough.", "The remaining notes are on the crystal's structure and ground state.", "The gap in r²SCAN+rVV10 is typically 20 to 30% too narrow, by our tests."], "caution": "Some of these results are doubtful; see the notes after them.", "structure": {"cell": {"a": 5.672, "b": 5.939, "c": 9.637}, "sites": [["Al", "1a", 0, 0, 0], ["Al", "1f", 0.5, 0, 0.5], ["P", "1b", 0.5, 0, 0], ["P", "1h", 0.5, 0.5, 0.5], ["Se", "4u", 0.275, 0.2716, 0.3749], ["S", "4u", 0.2748, 0.1989, 0.8847]], "relaxed_in": "r²SCAN+rVV10", "starting_structure": "a calculated one, made by putting other elements into a structure from the Materials Project or the Crystallography Open Database and relaxing it with the learned potential PET-OMat"}, "values": {"gap_slope_with_pressure_meV_per_GPa": -6.1, "gap_slope_with_log_volume_eV": 0.06, "least_direct_gap_slope_with_log_volume_eV": 0.33, "hydrostatic_bulk_modulus_GPa": 10.3}, "ground_state": {"method": "r²SCAN+rVV10", "program": "dft", "energy_above_hull_meV_per_atom": 35, "band_gap_eV": 1.81, "magnetic_order": "none"}, "notes_on_the_results": {"notes": ["With 2% less and more volume (steps of 0.02 in ln V), and the shape and atoms relaxed, the pressure changes by +0.22 and −0.19 GPa, which is a bulk modulus of 10.3 GPa. Each 1% of volume changes a by 0.04%, b by 0.12% and c by 0.85%.", "The r²SCAN+rVV10 gap changes by +1 meV when squeezed and by +3 meV when stretched, so dE/d ln V is 0.06 eV and dE/dP is −6.1 meV per GPa. The two sides differ, so that slope is rough.", "The least direct gap changes by −4 meV when squeezed and by +9 meV when stretched, so its dE/d ln V is 0.33 eV and its dE/dP is −31.9 meV per GPa. The two sides differ, so that slope is rough.", "Its elastic constants didn't settle whether the structure is mechanically stable, and these results are for it with its symmetry kept.", "A slope of under 1 eV in the volume is within the method's error, so even its sign is unsure.", "The remaining notes are on the crystal's structure and ground state.", "The crystal's relaxation moved far from the starting structure."]}, "run_times": {"this_property": ["r²SCAN+rVV10 relaxation in a fixed cell, 6 runs (12 atoms, 120 k-points): from 12 s (1 step) to 26 s (4 steps) on 16 vCPUs (AMD EPYC), summing to 1.7 min.", "r²SCAN+rVV10 single point with band energies, 3 runs (12 atoms, 36 k-points, bands at 75 k-points): 9 to 14 s each on 16 vCPUs (AMD EPYC), summing to 37 s.", "Together these used 38 vCPU-minutes."]}}